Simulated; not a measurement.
{"formula": "Rb2Ce3O6", "space_group": "C2/m", "property": "magnetic ground state among collinear orders", "method": {"name": "r²SCAN+U (U = 1 eV on Ce)", "program": "dft", "known_error": "On oxides and halides of Ce and uranium we have tested it on only two measured magnets, which are too few to give its error."}, "notes": ["The moments are spins alone, and a site's is that within a sphere whose radius is about 0.4 of its atom's shortest bond.", "A label such as Ce1 counts that element's sites, in the structure's order.", "The polarisation is averaged over about 0.1 eV.", "The electrons with a U may settle in several states, and this is the lowest that a search found in this cell. The moment on Ce is the spin alone, without the orbital moment, which opposes the spin and is usually larger."], "caution": "Some of these results are doubtful; see the notes after them.", "structure": {"cell": {"a": 6.286, "b": 10.877, "c": 6.919, "beta": 107.5}, "sites": [["Rb", "4g", 0, 0.1673, 0], ["Ce", "2c", 0, 0, 0.5], ["Ce", "4h", 0, 0.3345, 0.5], ["O", "4i", 0.2695, 0, 0.3342], ["O", "8j", 0.2173, 0.1712, 0.6665]], "relaxed_in": "r²SCAN+U (U = 1 eV on Ce)", "starting_structure": "a calculated one from the Alexandria database"}, "values": {"magnetic_order": "ferromagnetic", "kind_of_order_is_decided_in_this_method": false, "net_moment_μB_per_formula_unit": 2.0, "magnetisation_T": 0.1, "site_moments_μB": {"Ce1": 0.64, "Ce2": 0.64}, "spin_polarisation_at_fermi_level_percent": 100, "whole_band_gap_of_the_insulating_spin_eV": 4.48, "list_of_orders": [{"order": "parallel spins", "energy_meV_per_magnetic_atom": 0}, {"order": "spins opposed in none of the Ce2–Ce2 pairs at 3.60 Å, none of the Ce1–Ce2 pairs at 3.62 Å, none at 3.64 Å and all of the Ce1–Ce1 pairs at 6.92 Å", "energy_meV_per_magnetic_atom": 0.0}, {"order": "spins opposed in none of the Ce2–Ce2 pairs at 3.60 Å, none of the Ce1–Ce2 pairs at 3.62 Å, all at 3.64 Å and none of the Ce1–Ce1 pairs at 6.92 Å", "energy_meV_per_magnetic_atom": 4.9}, {"order": "spins opposed in all of the Ce2–Ce2 pairs at 3.60 Å, half of the Ce1–Ce2 pairs at 3.62 Å, none at 3.64 Å and all of the Ce1–Ce1 pairs at 6.92 Å", "energy_meV_per_magnetic_atom": 5.7}]}, "ground_state": {"method": "r²SCAN+U", "program": "dft", "energy_above_hull_meV_per_atom": 32}, "notes_on_the_results": {"notes": ["By their coarse meshes of k-points, the list's energies can be several meV off.", "One compound that might be among its lowest competing phases, Ce₁₆O₂₇ (from the Materials Project, space group P1, with 86 atoms in its primitive cell), went uncalculated, so the energy above the hull may be too low.", "The magnetic order is undecided, since the lowest states are too close to rank with confidence. One of them has opposed spins and no net moment, and the values are for another.", "This is the lowest state found from 14 collinear starts. The list's distances and energies, per Ce, are from rougher runs with fewer k-points, on the structure relaxed from parallel spins. With the full k-points, and relaxed only where that promised a gain, the best other state lies within 0.1 meV per Ce of it. The list leaves out further states, from +5.0 up.", "It is a half-metal, with its gap in the minority spin.", "The crystal comes out as a metal with its U, which suits insulators: a U favours moments, and an order of charges or orbitals that would open a gap can be missed."]}}